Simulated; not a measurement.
{"formula": "Sr2Pt4GaAs3", "space_group": "P-4m2", "property": "relaxed structure and formation energy", "method": {"name": "r²SCAN", "program": "our DFT code", "known_error": "On compounds other than oxides and halides in our tests, it missed measured formation enthalpies by 0.06 eV per atom and volumes by 1.6% on average. Its competing phases and elements may have used any of our builds. Put on one zero, their energies agreed within 0.13 meV per atom in nine of ten, but about one magnetic run in fifty ended in another state."}, "notes": ["A learned potential took the relaxation's first steps, and DFT finished it. No distortion of lower symmetry was looked for, except any that an order of spins or orbitals brings, so the crystal may be unstable against one.", "The values with spin–orbit coupling rest on a further run, with no atom moved. All the others leave it out. In our tests on six compounds, our DFT code and VASP differed by 0.01 eV per atom on average in the coupling's effect on the formation energy.", "The hull is built from a list of measured and predicted phases of these elements, in the same method. Most of those were relaxed by a learned potential and then loosely by DFT, which in a few left the potential's cell as it was.", "In our tests the cohesive energies of 22 transition metals missed by 0.4 eV per atom on average, and a compound carries its elements' errors in proportion.", "The states at the Fermi level are averaged over about 0.1 eV.", "A label such as Pt1 counts that element's sites, in the structure's order.", "Our list of phases has no other structure of this formula, so none was compared."], "structure": {"cell": {"a": 4.427, "c": 10.123}, "sites": [["Sr", "2g", 0, 0.5, 0.249], ["Pt", "1a", 0, 0, 0], ["Pt", "1b", 0.5, 0.5, 0], ["Pt", "2g", 0, 0.5, 0.6222], ["Ga", "1c", 0.5, 0.5, 0.5], ["As", "1d", 0, 0, 0.5], ["As", "2g", 0, 0.5, 0.8709]], "relaxed_in": "r²SCAN", "before_relaxation": {"source": "a calculated one from the Alexandria database", "space_group": "P-4m2", "cell": {"a": 4.459, "c": 10.249}, "sites": [["Sr", "2g", 0, 0.5, 0.2485], ["Pt", "1a", 0, 0, 0], ["Pt", "1b", 0.5, 0.5, 0], ["Pt", "2g", 0, 0.5, 0.6243], ["Ga", "1c", 0.5, 0.5, 0.5], ["As", "1d", 0, 0, 0.5], ["As", "2g", 0, 0.5, 0.8716]]}}, "values": {"formation_energy_eV_per_atom": -0.858, "energy_above_hull_meV_per_atom": 102, "cohesive_energy_eV_per_atom": 4.63, "band_gap_eV": 0.0, "states_at_fermi_level_per_eV_per_atom": 0.54, "unenhanced_sommerfeld_coefficient_mJ_per_K2_per_mol_of_atoms": 1.28, "density_g_per_cm3": 10.46, "volume_Å3_per_atom": 19.84, "magnetic_order": "none", "formation_energy_with_spin_orbit_eV_per_atom": -0.836, "band_gap_with_spin_orbit_eV": 0.0, "states_at_fermi_level_with_spin_orbit_per_eV_per_atom": 0.51, "dimensions_of_bonding": 3, "is_polar": false, "nearest_neighbours_Å": {"Pt–As": 2.52, "Pt–Ga": 2.54, "Sr–Pt": 3.35}, "neighbours": {"Sr": "8 Pt (4 at 3.35 and 4 at 3.39 Å), 6 As (4 at 3.36 and 2 at 3.37 Å) and 2 Ga at 3.37 Å [SrAs₆ trigonal prism; 1 more As at 3.83 Å]", "Pt1 and Pt2": "4 As at 2.57 Å, 4 Pt at 3.13 Å and 4 Sr at 3.35 Å [PtAs₄ tetrahedron, angles 105 to 119°]", "Pt3": "3 As (1 at 2.52 and 2 at 2.54 Å), 2 Ga at 2.54 Å and 4 Sr at 3.39 Å", "Ga": "4 Pt at 2.54 Å and 4 Sr at 3.37 Å", "As1": "4 Pt at 2.54 Å and 4 Sr at 3.37 Å [distorted AsPt₄Sr₄ triangular dodecahedron]", "As2": "5 Pt (1 at 2.52 and 4 at 2.57 Å) and 4 Sr at 3.36 Å"}, "lowest_mixture_of_other_formulas": [{"formula": "SrPtAs", "space_group": "I4_1md", "share_of_atoms": 0.35, "formation_energy_eV_per_atom": -1.164, "structure_is_from": "Alexandria"}, {"formula": "SrPt4As6", "space_group": "C2/c", "share_of_atoms": 0.333, "formation_energy_eV_per_atom": -0.769, "structure_is_from": "the Materials Project"}, {"formula": "SrPt3Ga2", "space_group": "P6/mmm", "share_of_atoms": 0.3, "formation_energy_eV_per_atom": -0.947, "structure_is_by_analogy": true}, {"formula": "Sr2Pt8As", "space_group": "Amm2", "share_of_atoms": 0.017, "formation_energy_eV_per_atom": -0.712, "structure_is_by_analogy": true}], "energy_above_that_mixture_meV_per_atom": 102}, "notes_on_the_results": {"notes": ["Through its 6 As, Sr shares faces with 2 Sr, edges with 2 Sr and 9 Pt, and corners with 8 Sr (Sr–As–Sr 125 to 138°) and 10 Pt. Through their 4 As, Pt1 and Pt2 each share edges with 4 Sr and 4 Pt, and corners with 8 Sr and 8 Pt (Pt–As–Pt 119 to 121°). Through its 3 As, Pt3 shares edges with 5 Sr, and corners with 2 Sr and 10 Pt (Pt–As–Pt 104 to 122°). That count leaves out Ga.", "The formation energy is relative to fcc Sr (ferromagnetic in r²SCAN, unlike the real metal; the moments lower that metal by about 8 meV per Sr atom), fcc Pt, α-Ga and black As (not its usual form).", "No lower state came from starting with parallel or opposed spins."]}, "run_times": {"relaxation_and_ground_state": ["The learned potential PET-MAD, first guess at the structure, which DFT may not use (10 atoms): 13 s on 4 vCPUs (AMD EPYC).", "Our DFT code, r²SCAN single point, 9 runs (10 atoms): from 19 s (192 k-points, light settings) to 44 s (432 k-points) on 4 vCPUs (Intel Xeon), summing to 4.2 min.", "Our DFT code, r²SCAN single point, 3 runs (20 atoms, spin-polarised, light settings): from 16 s (98 k-points) to 40 s (96 k-points) on 16 vCPUs, summing to 84 s.", "Our DFT code, r²SCAN relaxation (10 atoms, 196 k-points, 5 steps): 9 s on 16 vCPUs (AMD EPYC).", "Our DFT code, r²SCAN single point with band energies (10 atoms, 256 k-points, bands at 115 k-points): 16 s on 16 vCPUs (AMD EPYC).", "Our DFT code, r²SCAN single point with density of states (10 atoms, 147 k-points, 1,176-point k-mesh for the density of states): 23 s on 16 vCPUs (Intel Xeon).", "Our DFT code, r²SCAN+SOC single point with density of states (10 atoms, 147 k-points, 1,176-point k-mesh for the density of states): 32 s on 16 vCPUs (AMD EPYC).", "Together these used 62 vCPU-minutes."]}}